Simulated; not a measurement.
{"material": "amorphous Nb₅₉Ta₂₄Ge₁₇ oxide", "family": "optical oxide films and glasses", "design": {"base": "Nb", "second": "Ge", "second_percent": 17, "third": "Ta", "third_percent": 24, "fourth": null, "fourth_percent": 0}, "nominal_atomic_percent": {"Ge": 4.98, "Nb": 17.28, "O": 70.72, "Ta": 7.03}, "method": "One cell of this glass, which learned potentials quenched from the melt and DFT then relaxed. One cell's values scatter about the glass's. Springs kept the hot anions from pairing. So fast a quench leaves more disorder than a real glass has, and the composition may really crystallise or unmix. VASP then calculated the cells in r²SCAN+rVV10 at one k-point, without spin. A cell counts as relaxed if no force is over 0.15 eV/Å. A learned potential proposes how the ions follow a strain or a field, and directions in which it slides are pinned. That can leave one cell's modulus a fifth too high. The moduli are Voigt's averages, an upper bound. Neighbours are counted within 1.32 times the cation's usual distance to its three nearest anions, and their means are over the cations. The mean bond length averages each kind of bond's median. The formation energy is from the elements' crystals and molecules, whose runs had their own cutoff and k-meshes, with no correction. The electrons' responses are plain r²SCAN's. The spectrum is of independent electrons on a finer mesh, with the empty bands raised by HSE06's shift. Tauc's line is fitted where α is 30,000 to 200,000 per cm, and no gap is given where it ends well below the cells' lowest transitions. The index is at 633 nm, from ε∞ in a finite field, with that spectrum's dispersion.", "check_against_measurements": {"summary": "Against measurements on dense films and bulk glasses of oxides and oxynitrides, this method's mean error, and its root-mean-square error in a change, were: density 1% low and 5% (45 cases); Young's modulus 18% low and 21% (29 cases); index 1% high and 3% (34 cases); dielectric constant κ 3% low and 37% (76 cases); Tauc gap 13% low and 23% (31 cases, and 1 with no value). Over amorphous materials of all sorts, they were 1% high and 2% for 50 bond lengths, and 1% high and 13% for 53 coordination numbers. No formation energy or thermal conductivity was compared.", "properties": {"density": {"bar": "met", "least_change_taken_as_resolved": "12%"}, "Young's modulus": {"bar": "missed, with an error in a change of 21% (23% among films), against a bar of 11% and 64% for predicting no change", "least_change_taken_as_resolved": "26%"}, "refractive index": {"bar": "missed, with an error in a change of 4.1% among films, against a bar of 3.5% and 19% for predicting no change", "least_change_taken_as_resolved": "7%"}, "dielectric constant κ": {"bar": "missed, with an error in a change of 37% (45% among films), against a bar of 15% and 90% for predicting no change", "least_change_taken_as_resolved": "57%"}, "Tauc gap": {"bar": "missed, with an error in a change of 23%, against a bar of 9% and 39% for predicting no change", "least_change_taken_as_resolved": "26%"}, "mean bond length": {"bar": "missed, with an error in a change of 2.7% among films, against a bar of 2% and 22% for predicting no change", "least_change_taken_as_resolved": "4%"}, "mean coordination number": {"bar": "missed, with an error in a change of 13% (15% among films), against a bar of 10% and 69% for predicting no change", "least_change_taken_as_resolved": "17%"}}}, "atoms_in_the_cell": {"Ge": 5, "Nb": 17, "O": 70, "Ta": 7}, "density_g_per_cm3": 4.933, "youngs_modulus_gpa": 74.585, "mean_coordination": 5.276, "mean_bond_length_angstrom": 1.927, "formation_energy_ev_per_atom": -2.709, "static_dielectric_constant": 18.911, "refractive_index": 2.072, "tauc_gap_ev": 4.389, "bulk_modulus_gpa": 50.346, "shear_modulus_gpa": 29.761, "electronic_dielectric_constant": 4.095, "hse06_gap_between_levels_at_gamma_ev": 4.419, "failures": [], "structure_from_the_learned_potential": {"cubic_cell_side_angstrom": 11.378, "positions_angstrom": {"Ge": [[9.657, 3.58, 2.801], [3.396, 1.192, 5.823], [1.131, 8.392, 11.316], [7.358, 10.463, 11.113], [4.016, 10.269, 10.575]], "Nb": [[0.885, 1.778, 3.608], [3.683, 9.492, 4.484], [10.236, 6.826, 9.719], [9.087, 7.638, 1.145], [6.966, 5.259, 3.063], [5.08, 7.12, 9.594], [7.374, 2.307, 0.686], [11.29, 3.678, 0.406], [1.592, 9.19, 8.331], [5.427, 3.424, 9.998], [5.004, 10.635, 7.802], [10.542, 10.913, 6.117], [10.651, 3.807, 8.314], [7.733, 1.788, 7.375], [9.417, 7.671, 4.719], [4.83, 0.56, 1.751], [1.204, 0.395, 0.364]], "O": [[10.145, 9.629, 4.902], [9.612, 8.353, 8.864], [0.139, 0.789, 5.283], [3.134, 9.915, 7.698], [4.312, 4.163, 11.373], [2.142, 7.473, 0.983], [1.545, 4.432, 0.025], [9.795, 8.085, 2.831], [10.392, 2.202, 3.539], [3.715, 8.282, 2.99], [5.067, 9.295, 9.389], [2.219, 6.197, 4.9], [2.461, 1.246, 7.263], [3.622, 7.053, 8.51], [6.432, 3.427, 7.997], [1.451, 0.128, 9.709], [0.837, 2.863, 8.889], [3.13, 5.175, 2.194], [4.408, 11.092, 5.904], [4.467, 5.263, 6.743], [2.599, 9.153, 10.232], [2.558, 1.236, 4.349], [0.5, 9.998, 0.329], [10.783, 4.673, 1.953], [4.518, 10.852, 3.203], [4.042, 8.081, 5.765], [1.568, 7.871, 7.083], [5.528, 6.36, 2.484], [8.125, 6.23, 1.764], [2.023, 9.82, 4.704], [6.194, 4.769, 4.766], [7.321, 2.55, 5.827], [1.2, 3.593, 4.482], [5.547, 5.365, 9.635], [7.329, 3.372, 10.517], [9.142, 2.901, 1.235], [10.887, 3.817, 6.501], [5.616, 10.526, 0.249], [8.681, 8.274, 6.448], [10.703, 6.328, 5.059], [4.674, 7.357, 0.06], [3.969, 2.826, 8.948], [2.488, 1.991, 11.105], [10.504, 4.571, 10.331], [3.233, 11.049, 0.63], [8.069, 9.169, 0.69], [4.484, 2.554, 5.759], [8.932, 0.325, 6.829], [11.27, 1.746, 0.08], [6.554, 1.072, 2.097], [6.818, 7.375, 8.656], [10.87, 7.447, 0.289], [0.71, 7.821, 9.64], [7.865, 6.92, 4.277], [6.707, 3.782, 1.976], [8.076, 0.638, 11.362], [6.368, 9.596, 7.111], [1.008, 0.404, 2.279], [4.093, 0.224, 9.382], [9.16, 2.686, 8.374], [6.219, 0.77, 7.884], [0.163, 10.215, 7.571], [7.677, 10.129, 9.431], [1.676, 5.222, 7.117], [5.518, 1.91, 11.258], [8.625, 4.422, 3.828], [1.299, 2.893, 2.015], [8.713, 6.714, 10.701], [10.25, 5.712, 8.178], [3.916, 2.168, 2.079]], "Ta": [[7.867, 8.747, 8.075], [0.741, 5.055, 5.488], [2.947, 3.589, 1.165], [2.375, 1.709, 9.144], [3.06, 6.601, 6.565], [5.635, 3.876, 6.291], [3.826, 6.898, 1.752]]}}, "structure_relaxed_by_dft": {"cubic_cell_side_angstrom": 11.337, "positions_angstrom": {"Ge": [[9.64, 3.611, 2.807], [3.393, 1.194, 5.769], [1.121, 8.35, 11.254], [7.345, 10.453, 11.082], [4.001, 10.225, 10.556]], "Nb": [[0.855, 1.756, 3.595], [3.681, 9.449, 4.482], [10.201, 6.746, 9.676], [9.057, 7.598, 1.121], [6.955, 5.281, 3.113], [5.071, 7.114, 9.559], [7.344, 2.319, 0.76], [11.236, 3.666, 0.405], [1.565, 9.164, 8.297], [5.439, 3.422, 9.984], [4.972, 10.6, 7.77], [10.483, 10.848, 6.061], [10.634, 3.787, 8.243], [7.718, 1.763, 7.333], [9.398, 7.672, 4.682], [4.814, 0.569, 1.76], [1.184, 0.396, 0.348]], "O": [[10.13, 9.613, 4.789], [9.556, 8.296, 8.866], [0.136, 0.789, 5.275], [3.118, 9.886, 7.662], [4.326, 4.144, 0.035], [2.11, 7.422, 0.975], [1.542, 4.408, 11.326], [9.781, 8.022, 2.798], [10.329, 2.208, 3.561], [3.698, 8.229, 2.995], [5.058, 9.261, 9.369], [2.233, 6.168, 4.872], [2.466, 1.244, 7.215], [3.592, 7.052, 8.496], [6.456, 3.419, 7.992], [1.451, 0.111, 9.656], [0.869, 2.854, 8.823], [3.075, 5.143, 2.212], [4.41, 11.065, 5.856], [4.44, 5.242, 6.775], [2.579, 9.111, 10.194], [2.544, 1.213, 4.297], [0.483, 9.954, 0.312], [10.754, 4.711, 1.941], [4.501, 10.803, 3.192], [4.046, 8.045, 5.775], [1.556, 7.855, 7.034], [5.483, 6.292, 2.485], [8.078, 6.207, 1.772], [2.021, 9.786, 4.714], [6.205, 4.817, 4.829], [7.275, 2.52, 5.79], [1.216, 3.569, 4.426], [5.495, 5.341, 9.586], [7.315, 3.397, 10.536], [9.156, 2.902, 1.237], [10.841, 3.782, 6.426], [5.599, 10.489, 0.266], [8.685, 8.333, 6.41], [10.668, 6.316, 5.036], [4.666, 7.343, 0.065], [3.991, 2.815, 8.908], [2.48, 1.975, 11.063], [10.49, 4.56, 10.251], [3.206, 11.012, 0.642], [8.038, 9.131, 0.679], [4.452, 2.575, 5.714], [8.87, 0.275, 6.778], [11.215, 1.742, 0.037], [6.546, 1.057, 2.144], [6.812, 7.36, 8.635], [10.833, 7.401, 0.279], [0.697, 7.768, 9.578], [7.819, 6.946, 4.257], [6.725, 3.744, 2.042], [8.079, 0.653, 0.037], [6.31, 9.543, 7.079], [0.954, 0.388, 2.263], [4.079, 0.225, 9.36], [9.154, 2.651, 8.329], [6.191, 0.776, 7.858], [0.127, 10.166, 7.531], [7.657, 10.148, 9.386], [1.645, 5.2, 7.097], [5.511, 1.888, 11.262], [8.628, 4.453, 3.86], [1.242, 2.87, 1.969], [8.678, 6.633, 10.672], [10.193, 5.684, 8.094], [3.873, 2.16, 2.1]], "Ta": [[7.85, 8.749, 8.048], [0.743, 5.039, 5.436], [2.917, 3.569, 1.159], [2.396, 1.701, 9.099], [3.044, 6.58, 6.562], [5.622, 3.867, 6.308], [3.792, 6.855, 1.748]]}}, "run_times": ["melt and quench on the learned potential PET-MAD-S 1.6 (with VASP's single points, to correct its pressure), 6 runs (99 atoms): 8,221 to 9,141 s each on 4 vCPUs (AMD EPYC).", "r²SCAN+rVV10 relaxation in VASP, 6 runs (99 atoms): 835 to 2,676 s each on 16 vCPUs (AMD EPYC, Intel Xeon).", "r²SCAN response to a field in VASP, 4 runs (99 atoms): 2,319 to 5,296 s each on 16 vCPUs (AMD EPYC, Intel Xeon).", "r²SCAN response to a field in VASP (again, by damped steps, as the Born charges had missed their sum rule), 2 runs (99 atoms): 3,129 to 4,460 s each on 16 vCPUs (AMD EPYC, Intel Xeon).", "r²SCAN+rVV10 force constants in VASP, 4 runs (99 atoms): 830 to 2,583 s each on 16 vCPUs (AMD EPYC).", "r²SCAN+rVV10 elastic constants in VASP, 6 runs (99 atoms): 1,465 to 4,673 s each on 16 vCPUs (AMD EPYC, Intel Xeon).", "HSE06 levels in VASP, 4 runs (99 atoms): 260 to 458 s each on 16 vCPUs (AMD EPYC, Intel Xeon).", "r²SCAN optical spectrum in VASP, 4 runs (99 atoms): 718 to 1,378 s each on 16 vCPUs (AMD EPYC, Intel Xeon)."]}